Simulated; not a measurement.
{"defect": "O in place of N", "place": "4.2 Å inside the electrode from interface 1", "stack": "monoclinic ZrO₂(010) between TiN(001) electrodes", "series": ["O in place of N, in a stack of monoclinic ZrO₂(010) between TiN(001) electrodes, by its depth"], "model": "The clean cell has 288 atoms and an area of 108 Å², with sides of 10.7 and 10.8 Å. It repeats the electrode and the oxide with no vacuum, so it's a shorted capacitor with two interfaces, whose outer planes of metal are 21.6 Å apart. The electrode is 5 atomic planes of rock-salt TiN(001). It's strained by +3.3% and −2.3% in the plane, to fit the oxide, which has r²SCAN's lattice. The oxide has its exact formula, with no further oxygen for the electrode. From interface 1 to 2, its planes of 8 cations have 12, 12, 16, 16, 16, 16, 13 and 11 O atoms before, between and after them. The electrode has drawn O outwards, so that the oxide's outer layers are rebuilt and have O vacancies of their own. The learned potential PET-MAD annealed its faces from 2200 K, with springs that kept the electrode whole and the layers from mixing. r²SCAN took the lowest of 3 such stacks, tried 14 local disturbances on it (none of the last round lowered it by over 0.06 eV), and relaxed its atoms and period. It is one model, and a real interface has many structures. This stack's scavenging energies on an inner site of N are for the electrode's middle plane. ", "method": "Plane-wave PAW DFT, with waves that fade out about a cutoff of 510 eV and end at 561, a shifted 2×2×1 k-mesh and 0.2 eV of Gaussian smearing, extrapolated to none. The meta-GGA r²SCAN relaxed all the atoms. The screened hybrid HSE06, the meta-GGA LAK and the GGA PBEsol are single points on its structures. Each functional's last run had a search for lower electronic states, and a free spin unless a note says otherwise. A hybrid gives the oxide the widest gap of these, and is the least suited to the metal. The learned potential PET-MAD relaxed 11 starts at this site. r²SCAN relaxed 1 of the resulting forms. Before r²SCAN's lowest form was chosen, another learned potential relaxed 64 distortions of the best so far, which gave no new form to try. The lattice is the clean stack's. Every formation energy includes r²SCAN's step to a 4×4×1 mesh, which is +0.01 eV. The oxide's band edges are its bulk's in the same functional, lined up by the potential at its inner atoms. The cell is neutral, so any charge on the defect comes from the electrodes, whose Fermi level sets it. Every value is for this cell's 9.2 × 10¹³ defects per cm², with no correction to a lone defect. Inside the oxide that density favours smaller charges, lowers a positive defect's levels and raises a negative one's. No value has vibrations or temperature.", "known_errors": "Against 10 measured barriers for electrons, in stacks with stoichiometric interfaces, HSE06 was 1.34 eV off on average (42% of their size), mostly too low. That failed our check, as it did no better between like cases than predicting no change. Against 8 measured barriers for electrons, in stacks with oxidised interfaces, HSE06 was 0.80 eV off on average (25% of their size), mostly too low. That failed our check, as it did no better between like cases than predicting no change. A defect's shift of the barrier had the measured sign in 9 of 9 cases in HSE06, as a median over sites, though 7 of those medians were under 0.1 eV. No formation energy or size of a shift was checked. Where this model's barriers differ from a real gate's, a defect inside the oxide can take another charge there, and its energy differs by about its charge times that. In r²SCAN, doubling the cell's area (at one k-point) lowered the formation energies of charged defects inside the oxide by 0.07 to 0.21 eV in HfO₂ (four cases, averaging 3.5% of their mean size) and by 0.4 to 0.5 eV in SiO₂ (three, 23%). It moved two in amorphous Al₂O₃ by −0.1 and +0.7 eV, the second of which had rebuilt the small cell's glass, and two at an interface by up to 0.06 eV. A harder search, from other random starts, agreed within 0.02 eV in 22 of 23 sampled cases, and lowered one O vacancy in a glass by 1.4 eV (23%). Both used only PET-MAD. Further starts from another learned potential lowered 5 of 50 cases by over 0.1 eV, by a median of 0.4 eV (19%) and up to 4.8, and the method says whether this case had those. No search annealed, so a lower form can still be missed, above all in a glass.", "notes": ["In PBEsol the oxide's inner atoms hold a little charge at the Fermi level, in the tails of the electrode's states or in states of their own."], "conventions": "A formation energy exchanges atoms with O₂ molecules and N₂ molecules. Edges and peaks count from the Fermi level, and the near atoms' places from the defect, with z rising through the oxide from interface 1 to 2. The barrier runs from the Fermi level to the oxide's conduction edge. The bands' shift fades towards a far electrode because the two are shorted. The barrier's shift follows that of the bands back to the nearer interface, and a positive one raises the electrode's effective work function.", "the_site_in_the_clean_stack_in_r²SCAN": [{"atom": "N49", "bonds_angstrom": ["Ti 2.09", "Ti 2.09", "Ti 2.12", "Ti 2.13", "Ti 2.15", "Ti 2.15"], "bader_charge": -1.83}], "formation_energy_eV": {"HSE06": -1.7, "LAK": -1.84, "r²SCAN": -1.81, "PBEsol": -1.72}, "electron_barrier_of_the_clean_interface_eV": {"HSE06": 0.57, "LAK": 0.39, "r²SCAN": 0.38, "PBEsol": 0.32}, "shift_of_that_barrier_eV": {"HSE06": 0.02, "LAK": 0.02, "r²SCAN": 0.02, "PBEsol": 0.01}, "agreement_of_the_functionals": {"formation_energy": "the same sign in all, with a spread of 0.14 eV, or 8% of its mean size", "shift_of_the_barrier": "within 0.02 eV of zero in all, with a spread of 0.01 eV"}, "relaxed_structure": {"r²SCAN": {"bonds_angstrom": {"O289": {"Ti28": 2.16, "Ti76": 2.17, "Ti55": 2.21, "Ti67": 2.22, "Ti66": 2.24, "Ti56": 2.25}}, "largest_move_of_a_host_atom_angstrom": {"within 5 Å": 0.1, "beyond": 0.03}, "near_atoms_angstrom": {"O289": [0.0, 0.0, 0.0], "Ti28": [-0.01, 0.0, -2.16], "Ti76": [0.0, -0.01, 2.17], "Ti55": [2.16, -0.45, -0.01], "Ti67": [-2.17, 0.46, -0.03], "Ti66": [0.31, 2.22, -0.05], "Ti56": [-0.32, -2.23, -0.01], "N61": [2.37, 1.69, -0.02], "N50": [-2.38, -1.69, -0.02], "N83": [-2.06, 0.43, 2.08], "N73": [2.06, -0.43, 2.09], "N25": [2.06, -0.42, -2.09], "N82": [0.31, 2.11, 2.08], "N74": [-0.31, -2.11, 2.08], "N35": [-2.07, 0.42, -2.13], "N26": [-0.32, -2.12, -2.11], "N34": [0.31, 2.12, -2.13]}}}, "electrons": {"HSE06": {"oxide_edges_nearest_the_defect_in_the_clean_stack_eV": {"valence": -4.64, "conduction": 0.57}, "bader_charges": {"O289": -1.49, "Ti28": 1.86, "Ti76": 1.81, "Ti55": 1.87, "Ti67": 1.87, "Ti66": 1.86, "Ti56": 1.86}, "their_changes_from_the_clean_stack": {"Ti28": -0.01, "Ti76": -0.02, "Ti55": -0.01, "Ti67": 0.0, "Ti66": -0.01, "Ti56": -0.02}, "spin_on_the_near_atoms_muB": 0.01, "shift_of_the_oxide's_bands_eV_by_distance_from_that_interface": {"5 Å": 0.02, "8 Å": 0.01, "11 Å": 0.0, "14 Å": 0.0, "17 Å": 0.0}}, "LAK": {"oxide_edges_nearest_the_defect_in_the_clean_stack_eV": {"valence": -3.9, "conduction": 0.39}, "bader_charges": {"O289": -1.48, "Ti28": 1.88, "Ti76": 1.83, "Ti55": 1.89, "Ti67": 1.89, "Ti66": 1.88, "Ti56": 1.88}, "their_changes_from_the_clean_stack": {"Ti28": -0.01, "Ti76": -0.02, "Ti55": -0.01, "Ti67": -0.01, "Ti66": -0.02, "Ti56": -0.02}, "spin_on_the_near_atoms_muB": 0.01, "shift_of_the_oxide's_bands_eV_by_distance_from_that_interface": {"5 Å": 0.01, "8 Å": 0.01, "11 Å": 0.0, "14 Å": -0.01, "17 Å": -0.01}}, "r²SCAN": {"oxide_edges_nearest_the_defect_in_the_clean_stack_eV": {"valence": -3.78, "conduction": 0.38}, "bader_charges": {"O289": -1.46, "Ti28": 1.82, "Ti76": 1.77, "Ti55": 1.83, "Ti67": 1.83, "Ti66": 1.82, "Ti56": 1.81}, "their_changes_from_the_clean_stack": {"Ti28": -0.01, "Ti76": -0.02, "Ti55": -0.01, "Ti67": 0.0, "Ti66": -0.01, "Ti56": -0.02}, "spin_on_the_near_atoms_muB": 0.01, "shift_of_the_oxide's_bands_eV_by_distance_from_that_interface": {"5 Å": 0.01, "8 Å": 0.01, "11 Å": 0.0, "14 Å": -0.01, "17 Å": -0.01}}, "PBEsol": {"oxide_edges_nearest_the_defect_in_the_clean_stack_eV": {"valence": -3.27, "conduction": 0.32}, "bader_charges": {"O289": -1.4, "Ti28": 1.72, "Ti76": 1.68, "Ti55": 1.73, "Ti67": 1.73, "Ti66": 1.72, "Ti56": 1.72}, "their_changes_from_the_clean_stack": {"Ti28": 0.0, "Ti76": -0.01, "Ti55": 0.0, "Ti67": 0.0, "Ti66": -0.01, "Ti56": -0.01}, "spin_on_the_near_atoms_muB": 0.0, "shift_of_the_oxide's_bands_eV_by_distance_from_that_interface": {"5 Å": 0.01, "8 Å": 0.01, "11 Å": 0.0, "14 Å": -0.01, "17 Å": -0.01}}}, "run_times": ["search of the defect's forms with the learned potential PET-MAD (288 atoms): 163 s on 16 vCPUs (AMD EPYC).", "relaxation with r²SCAN (288 atoms): 156 s on 16 vCPUs (AMD EPYC).", "single point with r²SCAN, 5 runs (288 atoms): 542 to 1,011 s each on 32 vCPUs (AMD EPYC).", "relaxation with r²SCAN, 2 runs (288 atoms): 339 to 436 s each on 32 vCPUs (AMD EPYC).", "relaxations with a learned potential, and not DFT (288 atoms): 7 s on one shared H100.", "single point with HSE06 (288 atoms): 288 s on one H200.", "single point with HSE06 (288 atoms): 294 s on one H100.", "single point with LAK, 2 runs (288 atoms): 827 to 829 s each on 32 vCPUs (AMD EPYC).", "single point with PBEsol, 2 runs (288 atoms): 513 to 1,107 s each on 32 vCPUs (AMD EPYC)."]}